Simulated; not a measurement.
{"formula": "NaHgScCl6", "space_group": "P-31c", "property": "orbital make-up of the electronic states", "method": {"name": "r²SCAN+rVV10, with Löwdin's projections of the states", "program": "our DFT code", "known_error": "In our tests on 61 crystals, our DFT code and VASP agreed within 0.05 eV on a centre and 1 point on a share nine times in ten, but another choice of orbitals often changes a share by 10 to 60% of itself, and typically moves a centre by 0.1 eV, or by 0.3 for an early metal's d and 0.7 for a metal's p."}, "notes": ["Our DFT code projects the states on free atoms' orbitals, made orthogonal by Löwdin's method, and our own script averages over energy, so counts and shares are approximate.", "A shell's centre is the mean energy of the middle 80% of its filled states, over all its element's atoms, and its marks are the means around their 10% and 90% points. Its count includes its share of the bonds, so a formally empty shell has one too.", "Energies are from the valence-band top, and states are counted down to −17 eV. A shell may have gaps between its marks, so its centre is a mean and needn't be a level. Weight in a distant band can pull a mark far out, and the centre too.", "The shares of the highest filled and the lowest empty state are means over any states that are degenerate with them. Those within 0.3 eV can differ, since a flatter band nearby can outweigh that state.", "The d shell of Sc is wide enough to take in part of the neighbours' states, so its weight in the filled states can be too high.", "These states are calculated without spin–orbit coupling, which would split Hg 5d.", "The remaining notes are on the crystal's structure and ground state.", "The gap of a halide in r²SCAN+rVV10 is typically 25 to 35% too narrow, by our tests."], "caution": "Some of these results are doubtful; see the notes after them.", "values": {"filled_shells": {"Hg 5d": {"electrons_per_atom": 10.0, "centre_eV": -4.96, "lower_mark_eV": -5.2, "upper_mark_eV": -3.0}, "Sc 3d": {"electrons_per_atom": 1.5, "centre_eV": null, "lower_mark_eV": null, "upper_mark_eV": -1.1}, "Cl 3p": {"electrons_per_atom": 5.5, "centre_eV": -1.53, "lower_mark_eV": -3.2, "upper_mark_eV": -0.3}}, "shares_within_0.3_eV_of_the_valence_band_top_percent": {"Cl 3p": 88, "Hg 5d": 11, "Sc 3d": 1, "the rest": 1}, "shares_within_0.3_eV_of_the_conduction_band_bottom_percent": {"Sc 3d": 33, "Cl 3p": 19, "the rest": 48}, "shares_of_the_highest_filled_state_percent": {"Cl 3p": 88, "Hg 5d": 11, "the rest": 1}, "shares_of_the_lowest_empty_state_percent": {"Sc 3d": 23, "Cl 3p": 17, "the rest": 60}}, "structure": {"cell": {"a": 6.594, "c": 11.982}, "sites": [["Na", "2b", 0, 0, 0], ["Hg", "2c", "1/3", "2/3", 0.25], ["Sc", "2d", "2/3", "1/3", 0.25], ["Cl", "12i", 0.021, 0.3632, 0.629]], "relaxed_in": "r²SCAN+rVV10", "starting_structure": "a calculated one from the Alexandria database"}, "ground_state": {"method": "r²SCAN+rVV10", "program": "our DFT code", "energy_above_hull_meV_per_atom": 20, "magnetic_order": "none"}, "notes_on_the_results": {"notes": ["Part of Sc 3d lies far down, among the s bands, which pull its lower mark down to −11.3 eV, and can pull its centre too, which comes out at −2.77 eV, so neither is given as a value.", "The rest of the states lies in shells that aren't named, such as most elements' outer s, or in no orbital, as between the atoms. At the conduction-band bottom it is so large that the named shells are a poor description. Most metals' empty p shells aren't projected on, so their neighbours' counts and shares take in part of that weight."]}, "run_times": {"this_property": ["Our DFT code, r²SCAN+rVV10 single point with density of states (18 atoms, 75 k-points, 500-point k-mesh for the density of states): 23 s on 16 vCPUs (Intel Xeon)."]}}